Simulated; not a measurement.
{"formula": "Nb5Cr4Al", "space_group": "P4/mmm", "property": "band gap", "method": {"name": "HSE06, without phonons or spin–orbit coupling", "program": "dft", "known_error": "In our tests HSE06 closed several narrow gaps, of up to 0.3 eV, and an optical one of 0.75 eV. A zero can also be false where the real crystal has a lower symmetry."}, "notes": ["The remaining notes are on the crystal's structure and ground state.", "r²SCAN puts the magnetic metals Cr, Fe and Co too low in energy beside many of their compounds, so one that has been made can seem unstable, most of all where that element is among its competing phases.", "r²SCAN can give a metal moments that are too large, or that the real one lacks, and can choose the wrong order."], "caution": "Some of these results are doubtful; see the notes after them.", "values": {"band_gap_eV": 0.0}, "structure": {"cell": {"a": 3.133, "c": 15.552}, "sites": [["Nb", "1a", 0, 0, 0], ["Nb", "2g", 0, 0, 0.1989], ["Nb", "2g", 0, 0, 0.3904], ["Cr", "2h", 0.5, 0.5, 0.0984], ["Cr", "2h", 0.5, 0.5, 0.2998], ["Al", "1d", 0.5, 0.5, 0.5]], "relaxed_in": "r²SCAN", "starting_structure": "a guess, made by putting other elements into a known structure and scaling its cell"}, "ground_state": {"method": "r²SCAN", "program": "dft", "energy_above_hull_meV_per_atom": 192, "band_gap_eV": 0.0, "magnetic_order": "antiferromagnetic", "kind_of_order_is_decided_in_this_method": false}, "notes_on_the_results": {"notes": ["The moments change markedly in HSE06: one on Cr is 1.11 μB, against 0.23 μB in r²SCAN.", "In a metal a hybrid usually overstates the moments of d electrons, so the larger moment needn't be the right one.", "The remaining notes are on the crystal's structure and ground state.", "The magnetic order is undecided, since the lowest states are too close to rank with confidence."]}, "run_times": {"this_property": ["HSE06 single point with band energies (20 atoms, 81 k-points, bands at 12 k-points, spin-polarised): 53 s on 32 vCPUs (AMD EPYC).", "HSE06 single point (20 atoms, 81 k-points, spin-polarised): 79 s on 16 vCPUs (AMD EPYC).", "Together these used 49 vCPU-minutes."]}}